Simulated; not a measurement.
{"formula": "TlYCrCl6", "space_group": "C2", "property": "band gap", "method": {"name": "HSE06, without phonons or spin–orbit coupling, but for the values that name the coupling", "program": "dft", "known_error": "In our tests on 44 magnetic insulators of 3d metals, HSE06 missed the measured gap, mostly an edge of absorption, by 0.7 eV on average, and was usually too wide."}, "notes": ["The least direct gap is taken within one spin.", "HSE06's band edges were sought on its k-mesh, at points where the ground state's bands lie at or near their edges, and where its own levels pointed to a narrower gap. So a place that symmetry doesn't fix is usually taken from those bands, and is only rough.", "Excitations within a partly filled d shell can absorb light far below this gap.", "That is with the moments along c, and is only an estimate, since a magnet's band edges may be other states in the two methods.", "Coordinates of k are in the reciprocal axes of the conventional cell.", "The remaining notes are on the crystal's structure and ground state.", "r²SCAN+U+rVV10 can choose the wrong magnetic order, or give one to a crystal that really has none."], "caution": "The crystal's structure or ground state is in some doubt; see the notes after the results.", "structure": {"cell": {"a": 6.901, "b": 11.273, "c": 6.809, "beta": 93.08}, "sites": [["Tl", "2a", 0, 0, 0], ["Y", "2b", 0, 0.3317, 0.5], ["Cr", "2b", 0, 0.6718, 0.5], ["Cl", "4c", 0.1244, 0.5176, 0.716], ["Cl", "4c", 0.1773, 0.8191, 0.6965], ["Cl", "4c", 0.1878, 0.1922, 0.7442]], "relaxed_in": "r²SCAN+U+rVV10 (U = 1 eV on Cr)", "starting_structure": "a calculated one from the Alexandria database"}, "values": {"band_gap_eV": 3.29, "gap_type": "indirect, but nearly direct", "valence_top_at": "near k = (0.18, 0, −0.38)", "conduction_bottom_at": "near k = (0.17, 0.2, −0.1)", "least_direct_gap_eV": 3.3, "least_direct_gap_at": "near k = (0.32, 0, −0.23)", "band_gap_with_spin_orbit_eV": 3.28, "sizes_of_the_largest_moments_within_atomic_spheres_μB": {"Cr": 3.46}}, "ground_state": {"method": "r²SCAN+U+rVV10", "program": "dft", "energy_above_hull_meV_per_atom": 43, "band_gap_eV": 1.62, "band_gap_with_spin_orbit_eV": 1.61, "magnetic_order": "ferromagnetic", "kind_of_order_is_decided_in_this_method": false}, "notes_on_the_results": {"notes": ["At their nearest, the two edges' k-points lie 0.28 Å⁻¹ apart.", "Both edges belong to the majority spin.", "The gap with spin–orbit coupling is HSE06's, less the 0.01 eV that the coupling takes from the gap in r²SCAN+U+rVV10 on this structure.", "The remaining notes are on the crystal's structure and ground state.", "The magnetic order is undecided, since the lowest states are too close to rank with confidence.", "The gap depends on the order: in r²SCAN+U+rVV10 and on the same k-points, another state, with opposed spins and no net moment, has a gap that is 0.09 eV wider."]}, "run_times": {"this_property": ["HSE06 single point with band energies (9 atoms, 32 k-points, bands at 6 k-points, spin-polarised): 16 s on 16 vCPUs (AMD EPYC)."]}}